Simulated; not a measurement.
{"formula": "K3AcBr6", "space_group": "P2_1/c", "property": "relaxed structure and formation energy", "method": {"name": "r²SCAN+rVV10", "program": "dft", "known_error": "On compounds with a large volume per atom in our tests, it missed measured formation enthalpies by 0.06 eV per atom and volumes by 1.7% on average."}, "notes": ["A learned potential took the relaxation's first steps, and DFT finished it. No distortion of lower symmetry was looked for, except any that an order of spins or orbitals brings, so the crystal may be unstable against one.", "The values with spin–orbit coupling rest on a further run, with no atom moved. All the others leave it out.", "The hull is built from a list of measured and predicted phases of these elements, in the same method. Most of those were relaxed by a learned potential and then loosely by DFT, which in a few left the potential's cell as it was.", "A label such as K1 counts that element's sites, in the structure's order.", "The formation energy is relative to bcc K, fcc Ac and solid Br₂.", "Our list of phases has no other structure of this formula, so none was compared.", "Actinium has no stable isotope, so this crystal is radioactive.", "The gap of a halide in r²SCAN+rVV10 is typically 25 to 35% too narrow, by our tests.", "With spin–orbit coupling a gap in r²SCAN+rVV10 is usually too narrow, so it needn't be nearer the real one than the gap without."], "structure": {"cell": {"a": 7.765, "b": 8.543, "c": 13.289, "beta": 121.95}, "sites": [["K", "2a", 0, 0, 0], ["K", "4e", 0.2003, 0.0923, 0.7388], ["Ac", "2d", 0.5, 0, 0.5], ["Br", "4e", 0.119, 0.1764, 0.4369], ["Br", "4e", 0.2499, 0.702, 0.4157], ["Br", "4e", 0.4106, 0.0696, 0.2533]], "relaxed_in": "r²SCAN+rVV10", "before_relaxation": {"source": "a calculated one from the Alexandria database", "space_group": "P2_1/c", "cell": {"a": 8.099, "b": 8.636, "c": 13.919, "beta": 123.24}, "sites": [["K", "2a", 0, 0, 0], ["K", "4e", 0.2058, 0.0782, 0.7368], ["Ac", "2d", 0.5, 0, 0.5], ["Br", "4e", 0.1348, 0.1833, 0.437], ["Br", "4e", 0.2387, 0.7115, 0.4133], ["Br", "4e", 0.4083, 0.0709, 0.2611]]}}, "values": {"formation_energy_eV_per_atom": -2.102, "energy_above_hull_meV_per_atom": 58, "cohesive_energy_eV_per_atom": 3.65, "band_gap_eV": 5.15, "gap_is_direct": true, "least_direct_gap_eV": 5.15, "density_g_per_cm3": 3.66, "volume_Å3_per_atom": 37.4, "magnetic_order": "none", "formation_energy_with_spin_orbit_eV_per_atom": -2.098, "band_gap_with_spin_orbit_eV": 5.03, "least_direct_gap_with_spin_orbit_eV": 5.03, "dimensions_of_bonding": 3, "is_polar": false, "nearest_neighbours_Å": {"Ac–Br": 3.02, "K–Br": 3.17}, "neighbours": {"K1": "6 Br (2 at 3.17, 2 at 3.21 and 2 at 3.24 Å) [KBr₆ octahedron, angles 81 to 99°]", "K2": "7 Br at 3.27 to 3.79 Å [1 more Br at 4.41 Å]", "Ac": "6 Br (2 at 3.02 and 4 at 3.03 Å) [AcBr₆ octahedron]", "Br1": "1 Ac at 3.02 Å and 4 K at 3.17 to 3.79 Å", "Br2": "1 Ac at 3.03 Å and 3 K (1 at 3.21, 1 at 3.32 and 1 at 3.45 Å)", "Br3": "1 Ac at 3.03 Å and 3 K (1 at 3.24 and 2 at 3.27 Å)"}, "lowest_mixture_of_other_formulas": [{"formula": "K2AcBr5", "space_group": "Pnma", "share_of_atoms": 0.8, "formation_energy_eV_per_atom": -2.205, "structure_is_by_analogy": true}, {"formula": "KBr", "space_group": "Fm-3m", "share_of_atoms": 0.2, "formation_energy_eV_per_atom": -1.979, "structure_is_from": "the Materials Project"}], "energy_above_that_mixture_meV_per_atom": 58}, "notes_on_the_results": {"notes": ["No moments survive from a start with parallel spins.", "The band gap is direct, at Γ."]}, "run_times": {"relaxation_and_ground_state": ["The learned potential PET-MAD, first guess at the structure, which DFT may not use (20 atoms): 21 s on 4 vCPUs (AMD EPYC).", "r²SCAN+rVV10 single point (20 atoms, 12 k-points, spin-polarised): 40 s on 16 vCPUs (Intel Xeon).", "r²SCAN+rVV10 single point (20 atoms, 12 k-points): 83 s on 4 vCPUs (Intel Xeon).", "r²SCAN+rVV10 relaxation, 2 runs (20 atoms): 1.7 min (60 k-points, 2 steps) and 2.2 min (12 k-points, 10 steps) on 16 vCPUs (Intel Xeon).", "r²SCAN+rVV10 single point with band energies, 2 runs (20 atoms, 12 k-points): 33 s (bands at 25 k-points) and 59 s (bands at 59 k-points) on 16 vCPUs (Intel Xeon).", "r²SCAN+rVV10+SOC single point with band energies, 2 runs (20 atoms, 12 k-points): 3.5 min (bands at 13 k-points) and 14 min (with a search for the band edges over many further k-points) on 16 vCPUs (Intel Xeon).", "Together these used 6.3 vCPU-hours."]}}